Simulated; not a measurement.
{"formula": "CaHfBi2", "space_group": "R3m", "property": "electric field gradients and quadrupole couplings", "method": {"name": "r²SCAN+rVV10", "program": "dft", "known_error": "In our tests on 74 crystals, 83 quadrupole couplings of various elements lay typically 10% from the measured ones, and within 25% four times in five, though small ones can be far off."}, "notes": ["The gradients are for atoms at rest. Vzz is the tensor's principal value of largest size. A coupling is the size of eQVzz/h, for the isotope's tabulated quadrupole moment Q (Stone, IAEA, INDC(NDS)-0833, 2021, and for Bi arXiv:2503.19488). A site's number counts its element's sites in the structure's order. The gradients are calculated with harder PAW data than usual, which can change the gradients at elements other than Bi by about a tenth.", "Spin–orbit coupling is left out, which can move the gradients at and beside Hf and Bi. In our tests it moved some heavy elements' by next to nothing, and Bi's in Bi₂Se₃ by over half."], "caution": "Some of these results are doubtful; see the notes after them.", "values": {"sites": {"Ca": {"Vzz_1e21_V_per_m2": -1.48, "asymmetry": 0.0, "isotope": "43Ca", "quadrupole_coupling_size_MHz": 1.46, "highest_NQR_line_MHz": 0.313}, "Hf": {"Vzz_1e21_V_per_m2": -7.7, "asymmetry": 0.0, "isotope": "177Hf", "quadrupole_coupling_size_MHz": 627, "highest_NQR_line_MHz": 134}, "Bi1": {"Vzz_1e21_V_per_m2": 1.75, "asymmetry": 0.0, "Vzz_axis": "along c", "isotope": "209Bi", "quadrupole_coupling_size_MHz": 17.9, "highest_NQR_line_MHz": 2.98}, "Bi2": {"Vzz_1e21_V_per_m2": -3.78, "asymmetry": 0.0, "Vzz_axis": "along c", "isotope": "209Bi", "quadrupole_coupling_size_MHz": 38.6, "highest_NQR_line_MHz": 6.43}}}, "structure": {"cell": {"a": 4.264, "c": 22.689}, "sites": [["Ca", "3a", 0, 0, 0], ["Hf", "3a", 0, 0, 0.1696], ["Bi", "3a", 0, 0, 0.576], ["Bi", "3a", 0, 0, 0.7604]], "relaxed_in": "r²SCAN+rVV10", "starting_structure": "a calculated one from the Alexandria database"}, "ground_state": {"method": "r²SCAN+rVV10", "program": "dft", "energy_above_hull_meV_per_atom": 55, "magnetic_order": "none"}, "notes_on_the_results": {"notes": ["By Löwdin's projections, Bi1's p orbital along the axis of Vzz holds 1.31 electrons, and the two across it 1.32 each on average; Bi2's p orbital along the axis of Vzz holds 1.32 electrons, and the two across it 1.29 each on average. These counts move charge from anions to cations, so they compare only between sites with like neighbours, and to about 0.03 electron. In our tests an imbalance of under 0.2 electron followed the gradient poorly.", "At Ca and Hf, a coarser mesh of k-points may change the gradient by up to a quarter, or by 0.04 × 10²¹ V/m² where it is small.", "The remaining notes are on the crystal's structure and ground state.", "The crystal lies 55 meV per atom above another structure of this formula, one built by analogy with a form of CaHfSb₂, in space group R-3m."]}, "run_times": {"this_property": ["r²SCAN+rVV10 single point with electric field gradients, 2 runs (4 atoms, 800 eV cutoff): 55 s (4,000 k-points) and 1.9 min (8,788 k-points) on 16 vCPUs (Intel Xeon).", "r²SCAN+rVV10 single point (4 atoms, 2,048 k-points): 39 s on 4 vCPUs (AMD EPYC).", "Together these used 47 vCPU-minutes."]}}